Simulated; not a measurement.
{"formula": "BaGa2Ge2O8", "space_group": "C2/c", "property": "infrared spectrum", "method": {"name": "r²SCAN, from the harmonic vibrations at Γ and the Born charges", "program": "dft", "known_error": "In our tests of r²SCAN on 200 measured infrared and Raman lines of 41 crystals, half of the frequencies were within 1.6% and nine in ten within 7%, soft ones worst, but no intensity was compared with a measurement."}, "notes": ["By symmetry, the optical modes are 39Ag + 39Bg, seen in Raman spectra alone; and 38Au + 37Bu, seen in infrared spectra alone.", "Only a few kinds of bond are examined in naming a mode's motion, so it may also stretch others.", "The lines are at their harmonic, transverse frequencies. Stability away from Γ wasn't calculated. Intensities are areas, averaged over directions and for a mole of the formula as it's written. A relative one has the largest as 100, and is null where symmetry forbids the line. Brackets give the direction of the field that is absorbed. Only the main shares of the kinetic energy are given.", "The remaining notes are on the crystal's structure and ground state.", "A real form can lie above another if it is made at high pressure or temperature. DFT can also misrank two forms, as r²SCAN puts rutile above anatase, and hcp Co above bcc.", "The gap in r²SCAN is typically 20 to 30% too narrow, by our tests."], "caution": "Some of these results are doubtful; see the notes after them.", "values": {"infrared_active_lines": 75, "strongest_line_cm-1": 771, "its_intensity_km_per_mol": 1368, "total_intensity_km_per_mol": 7159, "highest_polar_longitudinal_frequency_cm-1": 931, "lines": [{"frequency_cm-1": 38, "symmetry": "Bu (⊥ b)", "relative_intensity": 0, "raman_active": false, "kinetic_energy": "Ba 47%, O 21%, Ge 17%"}, {"frequency_cm-1": 44, "symmetry": "Ag", "relative_intensity": null, "raman_active": true, "kinetic_energy": "Ba 70%, O 20%"}, {"frequency_cm-1": 52, "symmetry": "Bg", "relative_intensity": null, "raman_active": true, "kinetic_energy": "O 42%, Ga 20%, Ge 19%"}, {"frequency_cm-1": 55, "symmetry": "Au (∥ b)", "relative_intensity": 0, "raman_active": false, "kinetic_energy": "O 47%, Ge 28%, Ga 15%"}, {"frequency_cm-1": 60, "symmetry": "Bu (⊥ b)", "relative_intensity": 4, "raman_active": false, "kinetic_energy": "Ba 56%, O 23%"}, {"frequency_cm-1": 62, "symmetry": "Au (∥ b)", "relative_intensity": 0, "raman_active": false, "kinetic_energy": "O 74%"}, {"frequency_cm-1": 63, "symmetry": "Ag", "relative_intensity": null, "raman_active": true, "kinetic_energy": "Ba 82%"}, {"frequency_cm-1": 65, "symmetry": "Bg", "relative_intensity": null, "raman_active": true, "kinetic_energy": "Ba 81%"}, {"frequency_cm-1": 70, "symmetry": "Au (∥ b)", "relative_intensity": 0, "raman_active": false, "kinetic_energy": "Ba 86%"}, {"frequency_cm-1": 71, "symmetry": "Bg", "relative_intensity": null, "raman_active": true, "kinetic_energy": "Ba 74%, O 16%"}, {"frequency_cm-1": 75, "symmetry": "Bg", "relative_intensity": null, "raman_active": true, "kinetic_energy": "O 34%, Ge 27%, Ba 26%"}, {"frequency_cm-1": 79, "symmetry": "Ag", "relative_intensity": null, "raman_active": true, "kinetic_energy": "O 77%"}, {"frequency_cm-1": 81, "symmetry": "Bg", "relative_intensity": null, "raman_active": true, "kinetic_energy": "O 44%, Ga 26%, Ba 16%"}, {"frequency_cm-1": 84, "symmetry": "Au (∥ b)", "relative_intensity": 0, "raman_active": false, "kinetic_energy": "Ba 61%, O 26%"}, {"frequency_cm-1": 86, "symmetry": "Bu (⊥ b)", "relative_intensity": 0, "raman_active": false, "kinetic_energy": "O 30%, Ga 30%, Ge 29%"}, {"frequency_cm-1": 88, "symmetry": "Ag", "relative_intensity": null, "raman_active": true, "kinetic_energy": "O 67%, Ba 21%"}, {"frequency_cm-1": 91, "symmetry": "Ag", "relative_intensity": null, "raman_active": true, "kinetic_energy": "O 41%, Ge 28%, Ga 25%"}, {"frequency_cm-1": 91, "symmetry": "Au (∥ b)", "relative_intensity": 4, "raman_active": false, "kinetic_energy": "Ba 64%, O 16%"}, {"frequency_cm-1": 93, "symmetry": "Bg", "relative_intensity": null, "raman_active": true, "kinetic_energy": "O 48%, Ba 25%, Ga 16%"}, {"frequency_cm-1": 97, "symmetry": "Au (∥ b)", "relative_intensity": 0, "raman_active": false, "kinetic_energy": "O 55%, Ga 21%"}, {"frequency_cm-1": 97, "symmetry": "Bu (⊥ b)", "relative_intensity": 0, "raman_active": false, "kinetic_energy": "Ba 30%, Ga 25%, O 22%"}, {"frequency_cm-1": 97, "symmetry": "Ag", "relative_intensity": null, "raman_active": true, "kinetic_energy": "O 36%, Ga 28%, Ba 23%"}, {"frequency_cm-1": 102, "symmetry": "Bg", "relative_intensity": null, "raman_active": true, "kinetic_energy": "O 40%, Ge 30%, Ga 20%"}, {"frequency_cm-1": 103, "symmetry": "Ag", "relative_intensity": null, "raman_active": true, "kinetic_energy": "O 39%, Ba 31%, Ge 16%"}, {"frequency_cm-1": 106, "symmetry": "Ag", "relative_intensity": null, "raman_active": true, "kinetic_energy": "O 43%, Ge 23%, Ba 20%"}, {"frequency_cm-1": 111, "symmetry": "Bg", "relative_intensity": null, "raman_active": true, "kinetic_energy": "O 64%, Ge 21%"}, {"frequency_cm-1": 112, "symmetry": "Bu (⊥ b)", "relative_intensity": 4, "raman_active": false, "kinetic_energy": "Ba 59%, O 22%"}, {"frequency_cm-1": 123, "symmetry": "Bg", "relative_intensity": null, "raman_active": true, "kinetic_energy": "Ga 36%, O 34%, Ge 28%"}, {"frequency_cm-1": 123, "symmetry": "Bu (⊥ b)", "relative_intensity": 1, "raman_active": false, "kinetic_energy": "O 41%, Ba 28%, Ge 17%"}, {"frequency_cm-1": 126, "symmetry": "Ag", "relative_intensity": null, "raman_active": true, "kinetic_energy": "Ge 35%, Ga 25%, O 24%"}, {"frequency_cm-1": 128, "symmetry": "Au (∥ b)", "relative_intensity": 0, "raman_active": false, "kinetic_energy": "Ga 35%, O 30%, Ge 19%"}, {"frequency_cm-1": 130, "symmetry": "Bg", "relative_intensity": null, "raman_active": true, "kinetic_energy": "O 49%, Ga 26%, Ge 19%"}, {"frequency_cm-1": 131, "symmetry": "Bu (⊥ b)", "relative_intensity": 0, "raman_active": false, "kinetic_energy": "O 48%, Ge 29%, Ga 16%"}, {"frequency_cm-1": 132, "symmetry": "Au (∥ b)", "relative_intensity": 0, "raman_active": false, "kinetic_energy": "O 56%, Ge 23%, Ga 19%"}, {"frequency_cm-1": 132, "symmetry": "Au (∥ b)", "relative_intensity": 0, "raman_active": false, "kinetic_energy": "O 45%, Ga 29%, Ge 24%"}, {"frequency_cm-1": 134, "symmetry": "Ag", "relative_intensity": null, "raman_active": true, "kinetic_energy": "O 43%, Ga 37%, Ge 17%"}, {"frequency_cm-1": 137, "symmetry": "Ag", "relative_intensity": null, "raman_active": true, "kinetic_energy": "Ga 45%, Ge 32%, O 19%"}, {"frequency_cm-1": 137, "symmetry": "Ag", "relative_intensity": null, "raman_active": true, "kinetic_energy": "Ga 45%, Ge 35%, O 19%"}, {"frequency_cm-1": 143, "symmetry": "Au (∥ b)", "relative_intensity": 0, "raman_active": false, "kinetic_energy": "O 52%, Ge 23%, Ga 19%"}, {"frequency_cm-1": 150, "symmetry": "Au (∥ b)", "relative_intensity": 0, "raman_active": false, "kinetic_energy": "O 43%, Ge 32%, Ga 18%"}, {"frequency_cm-1": 153, "symmetry": "Bu (⊥ b)", "relative_intensity": 0, "raman_active": false, "kinetic_energy": "O 72%, Ge 18%"}, {"frequency_cm-1": 157, "symmetry": "Bg", "relative_intensity": null, "raman_active": true, "kinetic_energy": "O 36%, Ge 34%, Ba 23%"}, {"frequency_cm-1": 167, "symmetry": "Bg", "relative_intensity": null, "raman_active": true, "kinetic_energy": "O 48%, Ga 37%"}, {"frequency_cm-1": 168, "symmetry": "Bu (⊥ b)", "relative_intensity": 1, "raman_active": false, "kinetic_energy": "O 78%"}, {"frequency_cm-1": 175, "symmetry": "Ag", "relative_intensity": null, "raman_active": true, "kinetic_energy": "O 58%, Ga 23%, Ge 17%"}, {"frequency_cm-1": 179, "symmetry": "Bu (⊥ b)", "relative_intensity": 1, "raman_active": false, "kinetic_energy": "O 74%"}, {"frequency_cm-1": 184, "symmetry": "Bg", "relative_intensity": null, "raman_active": true, "kinetic_energy": "Ga 34%, O 32%, Ge 30%"}, {"frequency_cm-1": 186, "symmetry": "Bu (⊥ b)", "relative_intensity": 4, "raman_active": false, "kinetic_energy": "O 66%, Ga 24%"}, {"frequency_cm-1": 187, "symmetry": "Au (∥ b)", "relative_intensity": 3, "raman_active": false, "kinetic_energy": "O 36%, Ga 33%, Ge 29%"}, {"frequency_cm-1": 188, "symmetry": "Ag", "relative_intensity": null, "raman_active": true, "kinetic_energy": "O 52%, Ge 30%"}, {"frequency_cm-1": 190, "symmetry": "Au (∥ b)", "relative_intensity": 9, "raman_active": false, "kinetic_energy": "O 68%, Ga 26%"}, {"frequency_cm-1": 191, "symmetry": "Bu (⊥ b)", "relative_intensity": 1, "raman_active": false, "kinetic_energy": "O 56%, Ga 39%"}, {"frequency_cm-1": 200, "symmetry": "Bg", "relative_intensity": null, "raman_active": true, "kinetic_energy": "O 54%, Ga 39%"}, {"frequency_cm-1": 206, "symmetry": "Bg", "relative_intensity": null, "raman_active": true, "kinetic_energy": "O 56%, Ga 39%"}, {"frequency_cm-1": 207, "symmetry": "Bu (⊥ b)", "relative_intensity": 12, "raman_active": false, "kinetic_energy": "O 45%, Ga 42%"}, {"frequency_cm-1": 216, "symmetry": "Ag", "relative_intensity": null, "raman_active": true, "kinetic_energy": "O 50%, Ga 36%"}, {"frequency_cm-1": 221, "symmetry": "Au (∥ b)", "relative_intensity": 4, "raman_active": false, "kinetic_energy": "Ga 44%, O 42%"}, {"frequency_cm-1": 223, "symmetry": "Ag", "relative_intensity": null, "raman_active": true, "kinetic_energy": "O 68%, Ga 25%"}, {"frequency_cm-1": 231, "symmetry": "Bu (⊥ b)", "relative_intensity": 3, "raman_active": false, "kinetic_energy": "O 69%, Ga 21%"}, {"frequency_cm-1": 236, "symmetry": "Bg", "relative_intensity": null, "raman_active": true, "kinetic_energy": "O 69%, Ga 23%"}, {"frequency_cm-1": 238, "symmetry": "Au (∥ b)", "relative_intensity": 0, "raman_active": false, "kinetic_energy": "O 73%, Ga 17%"}, {"frequency_cm-1": 238, "symmetry": "Bg", "relative_intensity": null, "raman_active": true, "kinetic_energy": "O 75%"}, {"frequency_cm-1": 241, "symmetry": "Bu (⊥ b)", "relative_intensity": 4, "raman_active": false, "kinetic_energy": "O 60%, Ga 25%"}, {"frequency_cm-1": 245, "symmetry": "Au (∥ b)", "relative_intensity": 6, "raman_active": false, "kinetic_energy": "O 73%, Ga 20%"}, {"frequency_cm-1": 251, "symmetry": "Bu (⊥ b)", "relative_intensity": 5, "raman_active": false, "kinetic_energy": "O 78%"}, {"frequency_cm-1": 253, "symmetry": "Bg", "relative_intensity": null, "raman_active": true, "kinetic_energy": "O 56%, Ge 31%"}, {"frequency_cm-1": 256, "symmetry": "Ag", "relative_intensity": null, "raman_active": true, "kinetic_energy": "O 68%, Ga 19%"}, {"frequency_cm-1": 258, "symmetry": "Au (∥ b)", "relative_intensity": 4, "raman_active": false, "kinetic_energy": "O 56%, Ga 28%, Ge 16%"}, {"frequency_cm-1": 259, "symmetry": "Ag", "relative_intensity": null, "raman_active": true, "kinetic_energy": "Ge 42%, O 40%, Ga 16%"}, {"frequency_cm-1": 262, "symmetry": "Bg", "relative_intensity": null, "raman_active": true, "kinetic_energy": "O 78%, Ge 20%"}, {"frequency_cm-1": 264, "symmetry": "Au (∥ b)", "relative_intensity": 1, "raman_active": false, "kinetic_energy": "O 56%, Ge 32%"}, {"frequency_cm-1": 267, "symmetry": "Bu (⊥ b)", "relative_intensity": 0, "raman_active": false, "kinetic_energy": "O 44%, Ga 29%, Ge 27%"}, {"frequency_cm-1": 268, "symmetry": "Ag", "relative_intensity": null, "raman_active": true, "kinetic_energy": "O 65%, Ga 24%"}, {"frequency_cm-1": 271, "symmetry": "Bg", "relative_intensity": null, "raman_active": true, "kinetic_energy": "O 72%"}, {"frequency_cm-1": 274, "symmetry": "Bu (⊥ b)", "relative_intensity": 3, "raman_active": false, "kinetic_energy": "O 46%, Ge 28%, Ga 27%"}, {"frequency_cm-1": 280, "symmetry": "Bu (⊥ b)", "relative_intensity": 5, "raman_active": false, "kinetic_energy": "O 88%"}, {"frequency_cm-1": 287, "symmetry": "Ag", "relative_intensity": null, "raman_active": true, "kinetic_energy": "O 77%, Ga 15%"}, {"frequency_cm-1": 288, "symmetry": "Au (∥ b)", "relative_intensity": 0, "raman_active": false, "kinetic_energy": "O 66%, Ga 20%"}, {"frequency_cm-1": 293, "symmetry": "Au (∥ b)", "relative_intensity": 0, "raman_active": false, "kinetic_energy": "O 63%, Ga 21%, Ge 16%"}, {"frequency_cm-1": 296, "symmetry": "Ag", "relative_intensity": null, "raman_active": true, "kinetic_energy": "O 77%"}, {"frequency_cm-1": 302, "symmetry": "Bu (⊥ b)", "relative_intensity": 3, "raman_active": false, "kinetic_energy": "Ge 40%, O 37%, Ga 22%"}, {"frequency_cm-1": 308, "symmetry": "Bg", "relative_intensity": null, "raman_active": true, "kinetic_energy": "O 56%, Ga 25%, Ge 19%"}, {"frequency_cm-1": 310, "symmetry": "Bg", "relative_intensity": null, "raman_active": true, "kinetic_energy": "O 56%, Ge 26%, Ga 17%"}, {"frequency_cm-1": 314, "symmetry": "Bu (⊥ b)", "relative_intensity": 0, "raman_active": false, "kinetic_energy": "O 43%, Ge 39%, Ga 17%"}, {"frequency_cm-1": 318, "symmetry": "Au (∥ b)", "relative_intensity": 4, "raman_active": false, "kinetic_energy": "Ge 40%, O 36%, Ga 24%"}, {"frequency_cm-1": 320, "symmetry": "Ag", "relative_intensity": null, "raman_active": true, "kinetic_energy": "O 48%, Ge 35%, Ga 17%"}, {"frequency_cm-1": 327, "symmetry": "Au (∥ b)", "relative_intensity": 0, "raman_active": false, "kinetic_energy": "O 48%, Ge 36%, Ga 15%"}, {"frequency_cm-1": 335, "symmetry": "Bg", "relative_intensity": null, "raman_active": true, "kinetic_energy": "O 38%, Ge 37%, Ga 25%"}, {"frequency_cm-1": 340, "symmetry": "Ag", "relative_intensity": null, "raman_active": true, "kinetic_energy": "O 62%, Ge 25%"}, {"frequency_cm-1": 410, "symmetry": "Au (∥ b)", "relative_intensity": 0, "raman_active": false, "kinetic_energy": "O 88%"}, {"frequency_cm-1": 420, "symmetry": "Ag", "relative_intensity": null, "raman_active": true, "kinetic_energy": "O 85%"}, {"frequency_cm-1": 420, "symmetry": "Bu (⊥ b)", "relative_intensity": 18, "raman_active": false, "kinetic_energy": "O 70%, Ga 23%"}, {"frequency_cm-1": 424, "symmetry": "Bu (⊥ b)", "relative_intensity": 5, "raman_active": false, "kinetic_energy": "O 69%, Ga 19%"}, {"frequency_cm-1": 425, "symmetry": "Bg", "relative_intensity": null, "raman_active": true, "kinetic_energy": "O 62%, Ga 28%"}, {"frequency_cm-1": 425, "symmetry": "Au (∥ b)", "relative_intensity": 2, "raman_active": false, "kinetic_energy": "O 94%"}, {"frequency_cm-1": 431, "symmetry": "Bg", "relative_intensity": null, "raman_active": true, "kinetic_energy": "O 76%, Ga 21%"}, {"frequency_cm-1": 440, "symmetry": "Bu (⊥ b)", "relative_intensity": 23, "raman_active": false, "kinetic_energy": "O 76%, Ge 16%"}, {"frequency_cm-1": 443, "symmetry": "Bg", "relative_intensity": null, "raman_active": true, "kinetic_energy": "O 77%, Ge 19%"}, {"frequency_cm-1": 445, "symmetry": "Bu (⊥ b)", "relative_intensity": 8, "raman_active": false, "kinetic_energy": "O 69%, Ge 21%"}, {"frequency_cm-1": 445, "symmetry": "Ag", "relative_intensity": null, "raman_active": true, "kinetic_energy": "O 93%"}, {"frequency_cm-1": 446, "symmetry": "Bg", "relative_intensity": null, "raman_active": true, "kinetic_energy": "O 64%, Ge 28%"}, {"frequency_cm-1": 447, "symmetry": "Au (∥ b)", "relative_intensity": 13, "raman_active": false, "kinetic_energy": "O 82%"}, {"frequency_cm-1": 459, "symmetry": "Bu (⊥ b)", "relative_intensity": 25, "raman_active": false, "kinetic_energy": "O 71%, Ge 20%"}, {"frequency_cm-1": 467, "symmetry": "Ag", "relative_intensity": null, "raman_active": true, "kinetic_energy": "O 84%"}, {"frequency_cm-1": 473, "symmetry": "Bg", "relative_intensity": null, "raman_active": true, "kinetic_energy": "O 85%"}, {"frequency_cm-1": 475, "symmetry": "Ag", "relative_intensity": null, "raman_active": true, "kinetic_energy": "O 57%, Ge 24%, Ga 19%"}, {"frequency_cm-1": 477, "symmetry": "Au (∥ b)", "relative_intensity": 0, "raman_active": false, "kinetic_energy": "O 48%, Ge 28%, Ga 24%"}, {"frequency_cm-1": 484, "symmetry": "Ag", "relative_intensity": null, "raman_active": true, "kinetic_energy": "O 50%, Ge 25%, Ga 25%"}, {"frequency_cm-1": 492, "symmetry": "Au (∥ b)", "relative_intensity": 1, "raman_active": false, "kinetic_energy": "O 66%, Ga 19%, Ge 15%"}, {"frequency_cm-1": 501, "symmetry": "Bu (⊥ b)", "relative_intensity": 3, "raman_active": false, "kinetic_energy": "O 69%, Ga 19%"}, {"frequency_cm-1": 502, "symmetry": "Bg", "relative_intensity": null, "raman_active": true, "kinetic_energy": "O 69%, Ga 21%"}, {"frequency_cm-1": 506, "symmetry": "Au (∥ b)", "relative_intensity": 6, "raman_active": false, "kinetic_energy": "O 68%, Ga 20%"}, {"frequency_cm-1": 509, "symmetry": "Ag", "relative_intensity": null, "raman_active": true, "kinetic_energy": "O 65%, Ga 23%"}, {"frequency_cm-1": 528, "symmetry": "Bu (⊥ b)", "relative_intensity": 2, "raman_active": false, "kinetic_energy": "O 65%, Ga 18%, Ge 17%"}, {"frequency_cm-1": 533, "symmetry": "Au (∥ b)", "relative_intensity": 7, "raman_active": false, "kinetic_energy": "O 68%, Ge 19%"}, {"frequency_cm-1": 535, "symmetry": "Ag", "relative_intensity": null, "raman_active": true, "kinetic_energy": "O 65%, Ge 20%"}, {"frequency_cm-1": 541, "symmetry": "Bg", "relative_intensity": null, "raman_active": true, "kinetic_energy": "O 69%, Ge 17%"}, {"frequency_cm-1": 558, "symmetry": "Ag", "relative_intensity": null, "raman_active": true, "kinetic_energy": "O 69%, Ge 17%"}, {"frequency_cm-1": 559, "symmetry": "Bu (⊥ b)", "relative_intensity": 21, "raman_active": false, "kinetic_energy": "O 72%, Ge 15%"}, {"frequency_cm-1": 566, "symmetry": "Au (∥ b)", "relative_intensity": 0, "raman_active": false, "kinetic_energy": "O 74%"}, {"frequency_cm-1": 580, "symmetry": "Bg", "relative_intensity": null, "raman_active": true, "kinetic_energy": "O 70%, Ga 15%"}, {"frequency_cm-1": 768, "symmetry": "Ag", "relative_intensity": null, "raman_active": true, "kinetic_energy": "O 89%", "motion": "stretches Ge–O and Ga–O"}, {"frequency_cm-1": 770, "symmetry": "Bg", "relative_intensity": null, "raman_active": true, "kinetic_energy": "O 89%", "motion": "stretches Ge–O and Ga–O"}, {"frequency_cm-1": 771, "symmetry": "Au (∥ b)", "relative_intensity": 100, "raman_active": false, "kinetic_energy": "O 88%", "motion": "stretches Ge–O and Ga–O"}, {"frequency_cm-1": 772, "symmetry": "Bu (⊥ b)", "relative_intensity": 98, "raman_active": false, "kinetic_energy": "O 90%", "motion": "stretches Ge–O and Ga–O"}, {"frequency_cm-1": 774, "symmetry": "Bg", "relative_intensity": null, "raman_active": true, "kinetic_energy": "O 88%", "motion": "stretches Ge–O and Ga–O"}, {"frequency_cm-1": 776, "symmetry": "Bu (⊥ b)", "relative_intensity": 3, "raman_active": false, "kinetic_energy": "O 88%", "motion": "stretches Ge–O and Ga–O"}, {"frequency_cm-1": 785, "symmetry": "Au (∥ b)", "relative_intensity": 0, "raman_active": false, "kinetic_energy": "O 89%", "motion": "stretches Ge–O and Ga–O"}, {"frequency_cm-1": 796, "symmetry": "Ag", "relative_intensity": null, "raman_active": true, "kinetic_energy": "O 88%", "motion": "stretches Ge–O and Ga–O"}, {"frequency_cm-1": 813, "symmetry": "Ag", "relative_intensity": null, "raman_active": true, "kinetic_energy": "O 88%", "motion": "stretches Ge–O and Ga–O"}, {"frequency_cm-1": 815, "symmetry": "Bg", "relative_intensity": null, "raman_active": true, "kinetic_energy": "O 88%", "motion": "stretches Ge–O and Ga–O"}, {"frequency_cm-1": 819, "symmetry": "Bu (⊥ b)", "relative_intensity": 47, "raman_active": false, "kinetic_energy": "O 88%", "motion": "stretches Ge–O and Ga–O"}, {"frequency_cm-1": 828, "symmetry": "Bg", "relative_intensity": null, "raman_active": true, "kinetic_energy": "O 88%", "motion": "stretches Ge–O and Ga–O"}, {"frequency_cm-1": 829, "symmetry": "Ag", "relative_intensity": null, "raman_active": true, "kinetic_energy": "O 89%", "motion": "stretches Ge–O and Ga–O"}, {"frequency_cm-1": 829, "symmetry": "Au (∥ b)", "relative_intensity": 0, "raman_active": false, "kinetic_energy": "O 89%", "motion": "stretches Ge–O and Ga–O"}, {"frequency_cm-1": 830, "symmetry": "Bu (⊥ b)", "relative_intensity": 0, "raman_active": false, "kinetic_energy": "O 88%", "motion": "stretches Ge–O and Ga–O"}, {"frequency_cm-1": 836, "symmetry": "Au (∥ b)", "relative_intensity": 0, "raman_active": false, "kinetic_energy": "O 89%", "motion": "stretches Ge–O and Ga–O"}, {"frequency_cm-1": 836, "symmetry": "Ag", "relative_intensity": null, "raman_active": true, "kinetic_energy": "O 89%", "motion": "stretches Ge–O and Ga–O"}, {"frequency_cm-1": 867, "symmetry": "Au (∥ b)", "relative_intensity": 0, "raman_active": false, "kinetic_energy": "O 92%", "motion": "stretches Ge–O and Ga–O"}, {"frequency_cm-1": 879, "symmetry": "Ag", "relative_intensity": null, "raman_active": true, "kinetic_energy": "O 90%", "motion": "stretches Ge–O and Ga–O"}, {"frequency_cm-1": 883, "symmetry": "Bu (⊥ b)", "relative_intensity": 29, "raman_active": false, "kinetic_energy": "O 93%", "motion": "stretches Ge–O and Ga–O"}, {"frequency_cm-1": 883, "symmetry": "Au (∥ b)", "relative_intensity": 2, "raman_active": false, "kinetic_energy": "O 91%", "motion": "stretches Ge–O and Ga–O"}, {"frequency_cm-1": 890, "symmetry": "Bg", "relative_intensity": null, "raman_active": true, "kinetic_energy": "O 94%", "motion": "stretches Ga–O and Ge–O"}, {"frequency_cm-1": 891, "symmetry": "Bu (⊥ b)", "relative_intensity": 2, "raman_active": false, "kinetic_energy": "O 91%", "motion": "stretches Ge–O and Ga–O"}, {"frequency_cm-1": 894, "symmetry": "Bg", "relative_intensity": null, "raman_active": true, "kinetic_energy": "O 95%", "motion": "stretches Ge–O and Ga–O"}, {"frequency_cm-1": 897, "symmetry": "Ag", "relative_intensity": null, "raman_active": true, "kinetic_energy": "O 96%", "motion": "stretches Ge–O and Ga–O"}, {"frequency_cm-1": 903, "symmetry": "Ag", "relative_intensity": null, "raman_active": true, "kinetic_energy": "O 99%", "motion": "stretches Ge–O and Ga–O"}, {"frequency_cm-1": 904, "symmetry": "Bu (⊥ b)", "relative_intensity": 6, "raman_active": false, "kinetic_energy": "O 94%", "motion": "stretches Ge–O and Ga–O"}, {"frequency_cm-1": 904, "symmetry": "Bg", "relative_intensity": null, "raman_active": true, "kinetic_energy": "O 90%", "motion": "stretches Ge–O and Ga–O"}, {"frequency_cm-1": 906, "symmetry": "Au (∥ b)", "relative_intensity": 0, "raman_active": false, "kinetic_energy": "O 94%", "motion": "stretches Ge–O and Ga–O"}, {"frequency_cm-1": 910, "symmetry": "Bu (⊥ b)", "relative_intensity": 7, "raman_active": false, "kinetic_energy": "O 93%", "motion": "stretches Ge–O and Ga–O"}, {"frequency_cm-1": 917, "symmetry": "Bg", "relative_intensity": null, "raman_active": true, "kinetic_energy": "O 91%", "motion": "stretches Ge–O and Ga–O"}, {"frequency_cm-1": 922, "symmetry": "Au (∥ b)", "relative_intensity": 1, "raman_active": false, "kinetic_energy": "O 93%", "motion": "stretches Ge–O and Ga–O"}]}, "structure": {"cell": {"a": 13.833, "b": 13.563, "c": 8.93, "beta": 101.08}, "sites": [["Ba", "8f", 0.1839, 0.2497, 0.2089], ["Ga", "8f", 0.0762, 0.1275, 0.5257], ["Ga", "8f", 0.134, 0.4319, 0.8858], ["Ge", "8f", 0.0769, 0.3651, 0.5183], ["Ge", "8f", 0.1419, 0.0706, 0.8964], ["O", "8f", 0.0501, 0.3714, 0.9937], ["O", "8f", 0.0572, 0.1218, 0.9974], ["O", "8f", 0.1043, 0.2486, 0.4527], ["O", "8f", 0.1203, 0.4357, 0.381], ["O", "8f", 0.1305, 0.0565, 0.3876], ["O", "8f", 0.1455, 0.3784, 0.7024], ["O", "8f", 0.146, 0.1237, 0.7202], ["O", "8f", 0.2487, 0.3792, 0.9973]], "relaxed_in": "r²SCAN", "starting_structure": "a measured one from the Crystallography Open Database"}, "ground_state": {"method": "r²SCAN", "program": "dft", "energy_above_hull_meV_per_atom": 16, "magnetic_order": "none"}, "notes_on_the_results": {"notes": ["The second strongest line, at 772 cm⁻¹, is 98% as strong as the strongest, so a small error could make them change places.", "The Born charges, as means over directions and each element's atoms, are 2.71 for Ba, 2.81 for Ga, 3.15 for Ge and −1.83 for O. A line's dipole needn't follow from the mean Born charges, since their principal values run from −2.85 to −1.08 for O.", "The remaining notes are on the crystal's structure and ground state.", "The crystal lies 16 meV per atom above another structure of this formula, a measured one (COD 2106905) in space group P2_1/c."]}, "run_times": {"this_property": ["r²SCAN DFPT Γ-point phonons, permittivity and Born charges with their ground state (52 atoms, 12 k-points, further k-points of its own for the field's response): 4.9 min on 16 vCPUs (Intel Xeon)."]}}